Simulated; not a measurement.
{"formula": "Cd3(AsO4)2", "space_group": "P2_1/c", "property": "point defect", "of": {"defect": "interstitial O"}, "method": {"name": "HSE06 supercell at one k-point, with the atoms held where r²SCAN left them after a search in PBEsol, and corrected for its size", "program": "VASP 6.6.1, with our DFT code for the band gap and the permittivities, and pydefect 0.10.1 for the correction", "known_error": "This sort of defect wasn't checked systematically, but donors' levels deeper than 0.1 eV were 0.3 eV from measured ones on average, and anion vacancies' 0.5 eV; it binds localised holes less deeply than our study in r²SCAN, by up to 2 eV in the widest gaps."}, "notes": ["Charges from +2 to −2 were calculated, in a supercell of 104 atoms whose images lie 10.6 Å apart. There, at one mean-value k-point, away from Γ, VASP relaxed 16 defect structures with PBEsol, and then, with r²SCAN, the best at each charge that the defect held. A relaxation stops, often at its first step in the second functional, once it is predicted to gain under 4 meV more in the first or 8 meV in the second, and that gain is counted. One that runs out of steps may have up to 50 meV left. The size correction (after Kumagai and Oba) uses a static permittivity of 10.3 to 11.6 by axis.", "VASP then ran HSE06 on six of the defect's structures and on the perfect cell, with the atoms held. Those are the states that were stable in r²SCAN or might become so, and the hybrid hasn't tested any other charge. The valence-band top is the perfect cell's highest level, moved by r²SCAN's step from its k-point to the true top, and the gap of 3.5 eV is HSE06's by our DFT code.", "Each charge's spin was chosen at a k-point that splits degenerate levels, and in PBEsol unless another came close there, so a higher one may be the true one. Only its likeliest places were calculated, so a lower one may have been missed. Only the nearest neighbours are listed, so longer bonds may be left out.", "The remaining notes are on the crystal's structure and ground state.", "The gap of an oxide of Zn, Cd, In or tetravalent Sn in r²SCAN is often half the real one."], "caution": "Some of these results are doubtful; see the notes after them.", "structure": {"cell": {"a": 9.283, "b": 12.048, "c": 6.634, "beta": 98.36}, "sites": [["Cd", "4e", 0.0513, 0.1165, 0.1557], ["Cd", "4e", 0.2817, 0.0809, 0.666], ["Cd", "4e", 0.356, 0.692, 0.6305], ["As", "4e", 0.082, 0.6366, 0.8922], ["As", "4e", 0.3931, 0.0877, 0.187], ["O", "4e", 0.0764, 0.2043, 0.5972], ["O", "4e", 0.0787, 0.5669, 0.6697], ["O", "4e", 0.1204, 0.5624, 0.1089], ["O", "4e", 0.2115, 0.7345, 0.8759], ["O", "4e", 0.2644, 0.0761, 0.9812], ["O", "4e", 0.2921, 0.1341, 0.3617], ["O", "4e", 0.47, 0.5383, 0.7518], ["O", "4e", 0.477, 0.6813, 0.3457]], "relaxed_in": "r²SCAN", "starting_structure": "a measured one from the Crystallography Open Database"}, "values": {"host_band_gap_eV": 3.5, "stable_charges": [2, 1, 0, -2], "transition_levels": [{"charges": "+2/+1", "above_valence_band_eV": 0.52, "below_conduction_band_eV": 2.99}, {"charges": "+1/0", "above_valence_band_eV": 1.06, "below_conduction_band_eV": 2.44}, {"charges": "0/-2", "above_valence_band_eV": 2.44, "below_conduction_band_eV": 1.07}]}, "ground_state": {"method": "r²SCAN", "program": "our DFT code", "energy_above_hull_meV_per_atom": 0, "magnetic_order": "none"}, "notes_on_the_results": {"notes": ["As the Fermi level rises through the gap, the defect's charge goes from +2 to +1, then 0, then −2. (+2/+1) lies 0.52 eV above the valence-band top and 2.99 eV below the conduction-band bottom. (+1/0) lies 1.06 eV above the valence-band top and 2.44 eV below the conduction-band bottom. (0/−2) lies 2.44 eV above the valence-band top and 1.07 eV below the conduction-band bottom. It takes more than one electron at once (negative U), and there the charge −1 lies 0.38 eV higher.", "Counting from the valence-band top, the study from r²SCAN's energies, in the same gap, has (+2/+1) at 0.50 eV; (+1/0) at 1.06 eV; (0/−1) unsettled at 2.18 eV; (−1/−2) at 2.39 eV. That study's energy at a charge of −1 isn't plain r²SCAN's, whose self-interaction tends to spread a carrier. The trapped hole's energy is taken from its orbital, as calculated in the same structure without that carrier.", "At a charge of −2, it has 1 As at 1.86 Å and 3 Cd at 2.23 to 2.39 Å, and one O atom has moved 0.8 Å away from it. At a charge of 0, it has 1 O at 1.50 Å. At a charge of +1, with one unpaired electron and 91% of the atoms' spin on two O, it has 1 O at 1.36 Å. At a charge of +2, it has 2 O at 1.43 to 1.54 Å, and one Cd atom has moved 1.1 Å away from it.", "At a charge of +1, HSE06 leaves a force of 1.9 eV/Å, net of any in the perfect cell, on an atom, so that state might gain up to some tenths of an eV by relaxing. With self-interaction taken out, the study in r²SCAN traps a hole 2.39 eV from the valence-band top, at a charge of −1. Methods can differ by half an eV or more on such a carrier, even on one structure.", "In the study in r²SCAN, the last hole at a charge of +2 and +1 is bound hardly more deeply, if at all, than one that traps itself in the perfect crystal, which gains 0.92 eV with its self-interaction avoided. So it may belong or pass to the host, and those charges may not be stable. HSE06 often makes so wide a gap too narrow, by a few tenths of an eV or, in the widest, by over 2 eV, so levels may lie further from one edge or both than is given, and one just inside the true gap may be missed."]}, "run_times": {"this_property": ["Our DFT code, r²SCAN single point (52 atoms, 12 k-points): 28 s on 4 vCPUs (AMD EPYC).", "Our DFT code, HSE06 single point with band energies (52 atoms, 12 k-points, bands at 1 k-point): 5.1 min on 32 vCPUs (AMD EPYC).", "Our DFT code, r²SCAN single point with band energies (52 atoms, 45 k-points, bands at 4 k-points): 31 s on 16 vCPUs (AMD EPYC).", "Our DFT code, r²SCAN DFPT Γ-point phonons, permittivity and Born charges with their ground state (52 atoms, 24 k-points, further k-points of its own for the field's response): 10 min on 16 vCPUs (AMD EPYC).", "pydefect, finite-size charge corrections, 27 runs: 2 to 5 s each on 4 vCPUs (AMD EPYC), summing to 79 s.", "Its runs, timed or not, include those on the perfect crystal, and the semilocal search for the defect's structures."]}}